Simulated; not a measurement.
{"step": "Ti(N(CH3)2)2Cl* + Al(CH3)2Cl2* → Ti(N(CH3)2)2(CH3)Cl* + Al(CH3)Cl2*", "face": "Al₃Ti(110)", "about": "Part of a network of reactions for the thermal atomic layer deposition of Al3Ti on itself. The slab was cut from the crystal at rev-vdW-DF2's lattice (a = 3.833, c = 8.610 Å), and is 8.1 Å thick, with its lowest 57% of atoms held and Al outermost. In rev-vdW-DF2 it had the lowest surface energy of 23 endings of 9 low-index faces that aren't polar, each in its smallest cell, at chemical potentials midway between those of the film's equilibria with its two neighbouring solids. In rev-vdW-DF2's tests of this slab with Cl, CO and an adatom, a finer k-mesh than the energies' moved an energy of adsorption by up to 0.03 eV (1.9%), a wider cell (where the site was the same) by 0.007 eV (0.5%), and more held layers by 0.07 eV (4.5%), where the percentages are of those energies' mean size.", "method": "Plane-wave PAW DFT in our DFT code. rev-vdW-DF2 made the structures and vibrations, from starts that learned potentials proposed, and r²SCAN+rVV10, optB88-vdW and RPBE are single points on those structures. optB88-vdW is close kin to rev-vdW-DF2, so their agreement shows little, and RPBE has no dispersion, so it binds large fragments too weakly. A star marks what is adsorbed. Each fragment is alone in its cell on a clean face, where a film that grows is crowded and rough. Energies are electronic, with no zero-point energy unless they say so. The slab is Al88Ti24, with its lowest 64 atoms held, in a cell of 1.87 nm² by 27.5 Å, with a dipole correction. Its k-mesh is 2×2 shifted for structures and 2×2 shifted for energies, which are extrapolated from a Gaussian smearing of 0.2 eV. Each energy had a search for lower electronic states. rev-vdW-DF2's also tested for a magnet, and the other methods have spin only where it found one. Wavenumbers are with the slab held still, so by the reduced mass the stretch of a bond to one of its atoms is too low, by up to about half where that atom is much the lighter. Reactants and products are each at their lowest found, and apart, from runs that aren't among those timed here. Atoms count as bonded within 1.22 times the sum of their covalent radii plus 0.1 Å, and hollows of different stacking aren't told apart.", "search": "The learned potential PET-MAD began 18 scans and 40 guesses with the bonds half made, and refined the lowest, which it also tried at 24 other places. Another learned potential climbed from 32 copies of the lowest tops. DFT tried 2 of the lowest paths, and a lower one may exist. Moves between sites and conformers are taken to be faster than the step. One calculator jumped between all these structures, which is the likely cause of any warning on its trajectory's energy.", "known_errors": ["Against 15 barriers of small molecules on Ru, Rh, Ir and NiAl, derived from measurements (three are those of functionals that match molecular beams, one of them RPBE), the mean absolute error was 0.41 eV (46% of the mean size) in rev-vdW-DF2, 0.50 (55%) in r²SCAN+rVV10, 0.35 (39%) in optB88-vdW and 0.16 (18%) in RPBE. On average rev-vdW-DF2 put the 7 from the gas 0.56 eV (77%) too low, the 5 splittings on the surface 0.29 eV (31%) too low and the 3 recombinations 0.28 eV (22%) too high. In rev-vdW-DF2, 29 differences between them of over 0.2 eV (0.87 on average) were 58% off, and 86% had the right sign. So rev-vdW-DF2 missed our pass mark (0.2 eV and 25%, with differences under 50% off and 85% right in sign). RPBE met it. Trends between faces are barely tested. No measured case had a halogen, a precursor or a large ligand, or was on Mo or a silicide.", "In all 26 whole reactions that were checked against tabulated enthalpies (of metal halides, carbonyls and RuO₄), all four methods put the way from the gaseous precursor to the film too far uphill, by a mean 1.6 to 1.9 eV a molecule (47% to 57% of the mean size). Their spread doesn't show this error, and how it's shared among the steps is unknown.", "A random 162 steps were searched again on PET-MAD alone, about three times as hard and from another seed. In rev-vdW-DF2 its top was over 0.1 eV lower (about 14% of a typical barrier) in 24, and that much higher in 11. Only 10 of the lower ones were converged saddles that lead to the products, and those were at most 0.5 eV lower.", "As a test of the program alone, VASP made r²SCAN+rVV10 single points on the same structures for 1099 steps of smaller fragments without spin. Its barriers differed from our DFT code's by a mean 0.004 eV (0.6% of their mean size), and by at most 0.03."], "outcome": "On the lowest proposed path DFT couldn't converge this step's saddle, so the barrier is only an estimate, which may be too high or too low. The top is no stationary point: DFT relaxed it with its reacting coordinates held where PET-MAD's path was highest, and with springs on any other bond within the adsorbate that was about to part. Its distances from the slab were held too, as a first relaxation slid away from that point or was otherwise unsound. ", "reaction_energy_eV": {"rev-vdW-DF2": -0.25, "r²SCAN+rVV10": -0.36, "optB88-vdW": -0.11, "RPBE": 0.32, "range": "0.68 eV, 262% of their mean size (0.25 eV without RPBE)", "signs": "differ, but only by RPBE's"}, "in_rev-vdW-DF2": {"apart": {"Ti(N(CH3)2)2Cl*": "Ti to 4 Al and 1 Ti; N to 1 Al (×2)", "Al(CH3)2Cl2*": "Cl to 1 Al (×2)", "Al(CH3)Cl2*": "Al to 4 Al and 1 Ti; Cl to 1 Al (×2)", "Ti(N(CH3)2)2(CH3)Cl*": "Ti to 4 Al and 1 Ti; C to 1 Al; N to 1 Al (×2); Cl to 1 Al"}, "at_the_top": {"bonds_to_the_slab_Å": {"Ti1–Al(s)": [2.86, 2.99, 3.06, 3.17], "Ti1–Ti(s)": [2.88], "N15–Al(s)": [2.02], "Cl20–Al(s)": [2.36], "C26–Al(s)": [2.13]}, "own_bonds_Å": {"Ti1–N6": 1.89, "C2–N6": 1.45, "N6–C7": 1.47, "Ti1–N15": 2.15, "C11–N15": 1.48, "N15–C16": 1.48, "Ti1–Cl20": 2.45, "Al21–C22": 1.95, "Al21–C26": 2.29, "Al21–Cl30": 2.18, "Al21–Cl31": 2.15}, "bader_charge_e": -1.39, "bader_charges_e": {"Ti1": 1.39, "C2": 0.33, "N6": -1.1, "C7": 0.29, "C11": 0.28, "N15": -1.35, "C16": 0.29, "Cl20": -0.77, "Al21": 2.32, "C22": -0.72, "C26": -0.84, "Cl30": -0.84, "Cl31": -0.82}, "work_function_eV": {"clean": 4.31, "with_it": 4.32}, "d_band_centre_of_the_bonded_atoms_when_clean_eV": 1.23, "largest_move_of_a_slab_atom_Å": 0.18}}, "notes": ["Whatever has over nine atoms other than H is in a wider cell than the rest. Each energy is taken against its own cell's clean slab."], "run_times": ["a search for a fragment's poses with the learned potential PET-MAD (132 atoms): 888 s on 16 vCPUs (Intel Xeon).", "a search for a step's saddles with the learned potential PET-MAD (143 atoms): 2,622 s on 16 vCPUs (Intel Xeon).", "rev-vdW-DF2 search for a saddle and its ends in our DFT code, with the learned potential PET-MAD choosing the steps (143 atoms): 7,427 s on 16 vCPUs (AMD EPYC).", "rev-vdW-DF2 relaxation of a slab in our DFT code (112 atoms): 39 s on 16 vCPUs (AMD EPYC).", "rev-vdW-DF2 single point on a slab in our DFT code, with a search for lower electronic states, 3 runs (112 to 143 atoms): 21 to 212 s each on 16 vCPUs (AMD EPYC).", "r²SCAN+rVV10 single point on a slab in our DFT code, with a search for lower electronic states, 2 runs (112 to 143 atoms): 120 to 121 s each on 16 vCPUs (AMD EPYC).", "optB88-vdW single point on a slab in our DFT code, with a search for lower electronic states, 2 runs (112 to 143 atoms): 41 to 279 s each on 16 vCPUs (AMD EPYC, Intel Xeon).", "RPBE single point on a slab in our DFT code, with a search for lower electronic states, 2 runs (112 to 143 atoms): 27 to 37 s each on 16 vCPUs (AMD EPYC).", "searches for saddles and their ends with a learned potential, and not DFT (143 atoms): 23 s on one shared H100.", "rev-vdW-DF2 relaxation of a held top in our DFT code, with the learned potential PET-MAD choosing the steps (143 atoms): 77 s on 16 vCPUs (AMD EPYC).", "rev-vdW-DF2 force constants of an adsorbate by finite differences in our DFT code, 6 runs (143 atoms): 721 to 1,403 s each on 16 vCPUs (AMD EPYC, Intel Xeon)."]}